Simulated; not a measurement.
{"formula": "MnCO3", "space_group": "R-3c", "property": "the elastic constants, and the bulk, shear and Young's moduli", "method": {"name": "small strains, starting from the crystal as relaxed in AM05", "program": "VASP 6.6.1", "run_in": "AM05", "as_run": ["VASP strained the relaxed crystal, in AM05."], "by_quantity": ["bulk modulus: AM05, Hill's mean"], "in_general": "The cell is strained slightly along each independent direction, its atoms are relaxed, and the elastic constants are read from the stresses, in the ground state's own method and magnetic order. The moduli are Hill's means for a dense polycrystal at 0 K. They say how a perfect crystal gives at first, and nothing of when it yields or breaks. Our DFT code, VASP or ABINIT gives the forces and stresses, and our own scripts fit the constants to them. Outside our DFT code they also relax the atoms, and they correct VASP's stress for its cutoff."}, "notes": ["VASP strained the relaxed crystal, in AM05."], "structure": {"cell": {"a": 4.756, "c": 15.541}, "sites": [["Mn", "6b", 0, 0, 0], ["C", "6a", 0, 0, 0.25], ["O", "18e", 0.2716, 0, 0.25]], "relaxed_in": "AM05", "starting_structure": "a measured one from the Crystallography Open Database"}, "values": {"bulk_modulus_in_GPa": 101, "shear_modulus_in_GPa": 44, "Young's_modulus_in_GPa": 115}, "notes_on_the_results": {"notes": ["Elastic constants in GPa (atoms relaxed under strains of about 1%, x along a and y in the plane of a and b): C₁₁ = 200, C₁₂ = 85.6, C₁₃ = 65.3, C₃₃ = 118, C₄₄ = 37.7, C₁₄ = 13.5.", "A polycrystal, by Hill's mean: bulk modulus 101 GPa, shear modulus 44.0 GPa, Young's modulus 115 GPa, Poisson's ratio 0.31."]}, "run_times": {"this_calculation": ["The learned potential PET-OMat, finite-difference Hessian to precondition DFT's relaxation, 5 runs (10 atoms): 12 to 17 s each on 4 vCPUs (Intel Xeon), summing to 75 s.", "VASP, AM05 relaxation in a fixed cell for the elastic constants, 5 runs (10 atoms, 196 k-points, spin-polarised): from 80 s (2 steps) to 3.4 min (4 steps) on 16 vCPUs, summing to 12 min.", "Together these used 3.3 vCPU-hours."]}}